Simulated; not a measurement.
{"formula": "Y2Mo3O12", "space_group": "Pba2", "property": "point defect", "of": {"defect": "interstitial O"}, "method": {"name": "r²SCAN supercell at one k-point, searched from several starting structures in PBEsol, relaxed in VASP, given its energies by single points in our DFT code, corrected for its size, and set against HSE06's band edges", "program": "VASP 6.6.1 for the supercells' structures, with our DFT code for their energies, our DFT code for the band edges and the permittivity, and pydefect 0.10.1 for the correction", "known_error": "This sort of defect wasn't checked systematically, but donors' levels deeper than 0.1 eV were 0.4 eV from measured ones on average, and anion vacancies' 0.6 eV; formation energies were 0.5 eV off for Schottky and Frenkel pairs, nearly all in halides, and a like calculation of neutral oxygen vacancies was 0.8 eV off. All those tests but the oxygen vacancies' had VASP's energies for the supercells, and not our DFT code's. The cells weren't relaxed again in our DFT code, which would usually change the energies only slightly. A capture's relaxation and emission peak are more sensitive to that."}, "notes": ["Charges from +2 to −2 were calculated, in a supercell of 68 atoms whose images lie 10.3 Å apart. There, at one mean-value k-point, away from Γ, VASP relaxed 18 defect structures with PBEsol, and then, with r²SCAN, the best at each charge that the defect held. A relaxation stops, often at its first step in the second functional, once it is predicted to gain under 4 meV more in the first or 8 meV in the second, and that gain is counted. One that runs out of steps may have up to 50 meV left. The size correction (after Kumagai and Oba) uses a static permittivity of 8.2 to 8.4 by axis.", "The remaining notes are on the crystal's structure and ground state.", "A real form can lie above another if it is made at high pressure or temperature. DFT can also misrank two forms, as r²SCAN puts rutile above anatase, and hcp Co above bcc.", "In a wide-gap oxide of Ti, V, Nb, Ta, Mo or W, the gap in r²SCAN is typically 0 to 15% below the measured edge of absorption, by our tests."], "caution": "Some of these results are doubtful; see the notes after them.", "structure": {"cell": {"a": 10.319, "b": 10.353, "c": 10.601}, "sites": [["Y", "4c", 0.0067, 0.1876, 0], ["Y", "4c", 0.1878, 0.5038, 0.4744], ["Mo", "4c", 0.0026, 0.7937, 0.38], ["Mo", "4c", 0.205, 0.5119, 0.0936], ["Mo", "4c", 0.2422, 0.7563, 0.7368], ["O", "4c", 0.0065, 0.3726, 0.4284], ["O", "4c", 0.0224, 0.1951, 0.2166], ["O", "4c", 0.1188, 0.1168, 0.4566], ["O", "4c", 0.1141, 0.3854, 0.0278], ["O", "4c", 0.122, 0.8291, 0.8306], ["O", "4c", 0.1279, 0.9945, 0.0476], ["O", "4c", 0.1446, 0.1807, 0.837], ["O", "4c", 0.1546, 0.665, 0.0419], ["O", "4c", 0.1589, 0.8475, 0.4185], ["O", "4c", 0.1695, 0.6421, 0.6363], ["O", "4c", 0.1823, 0.3746, 0.6427], ["O", "4c", 0.1921, 0.5105, 0.2583]], "relaxed_in": "r²SCAN", "starting_structure": "a measured one from the Crystallography Open Database"}, "values": {"host_band_gap_eV": 5.03, "stable_charges": [2, 1, 0, -2], "transition_levels": [{"charges": "+2/+1", "above_valence_band_eV": 0.51, "below_conduction_band_eV": 4.52}, {"charges": "+1/0", "above_valence_band_eV": 1.58, "below_conduction_band_eV": 3.45}, {"charges": "0/-2", "above_valence_band_eV": 3.0, "below_conduction_band_eV": 2.03}], "formation_energy_with_fermi_level_at_valence_band_top_eV": {"+2": 0.33, "+1": 0.84, "0": 2.42, "-1": 5.58, "-2": 8.42}, "formation_energy_with_fermi_level_in_mid_gap_eV": 2.42, "growth_for_these_energies": {"favours_the_defect": "most", "chemical_potentials_from_elements_at_0_K_eV": {"O": -1.1}, "in_equilibrium_with": ["O₂ gas at 1000 K and 1 bar"]}, "opposite_growth": {"chemical_potentials_from_elements_at_0_K_eV": {"O": -2.37}, "in_equilibrium_with": ["solid Y₂MoO₆ from the Materials Project", "solid MoO₂ from the Materials Project"], "adds_to_formation_energy_eV": 1.27}, "unpaired_electrons": {"+2": 0, "+1": 1, "0": 0, "-2": 0}, "capture_of_a_carrier": {"charge_before": -2, "captures": "hole", "zero_phonon_line_eV": 2.84, "relaxation_energy_eV": null, "mean_phonon_energy_meV": null, "huang_rhys_factor": null, "classical_barrier_to_nonradiative_capture_eV": null, "emission_peak_if_radiative_eV": null, "emission_width_at_300_K_eV": null}}, "ground_state": {"method": "r²SCAN", "program": "our DFT code", "energy_above_hull_meV_per_atom": 7, "magnetic_order": "none"}, "notes_on_the_results": {"notes": ["Aligned by the mean electrostatic potential, HSE06's valence-band top lies 0.70 eV below r²SCAN's, and its conduction-band bottom 0.36 eV above r²SCAN's, whose gap is 3.97 eV with the supercell's settings. Unless it is said below, a deep level stays put while those edges move, so its depth changes by that edge's shift.", "The formation energies and levels are from single points in our DFT code with r²SCAN, at the same k-point, on the structures that VASP relaxed: the perfect cell's and the defect's at charges of +2, +1, 0, −1 and −2. The elements' energies are our DFT code's too, as the chemical potentials are. The structures, the spins, the orbitals that decide which states count and the relaxation that follows a capture are VASP's. So are r²SCAN's own gap and band edges above, and the energy by which the perfect crystal traps a carrier, which therefore compares only roughly with the energies here.", "The level (0/−2) takes more than one electron at once (negative U), and there the charge −1 lies 0.16 eV higher.", "At a charge of −2, it has 2 Mo at 1.91 to 2.25 Å and 1 Y at 2.27 Å, and one O atom has moved 1.1 Å away from it. At a charge of 0, it has 1 O at 1.51 Å. At a charge of +1, with one unpaired electron and 91% of the atoms' spin on two O, it has 1 O at 1.38 Å. At a charge of +2, it has 2 O at 1.45 to 1.48 Å.", "From its element at 0 K, whatever else that would form, it costs 1.10 eV less.", "At a charge of −2 the defect can capture a hole from the valence-band top, which frees 2.84 eV. The energy that the atoms then give to phonons is uncertain, since before they move the captured carrier may lie partly in a band, so it isn't given, and nor is what follows from it. Any error in HSE06's gap passes into these energies. This capture is at the level (−1/−2), 2.84 eV above the valence-band top and 2.19 eV below the conduction-band bottom. That isn't among the levels above, since the state at a charge of −1 misses being stable by 0.16 eV where it comes nearest. In that state, with one unpaired electron and 87% of the atoms' spin on two O, it has 1 Mo at 1.89 Å, 1 O at 2.09 Å and 1 Y at 2.39 Å, and one O atom has moved 0.9 Å away from it. The hole is taken from its band's edge, though by this method it first traps itself in this crystal, by 0.66 eV, which would lower the zero-phonon line by as much.", "O₂ is taken as no richer than at 1000 K and 1 bar, and all else is at 0 K. With the Fermi level less than 0.82 eV below the conduction-band bottom its energy is below zero, so it would form until it had pushed the Fermi level back.", "The level (+2/+1) lies inside r²SCAN's own valence band, and would leave the gap if it moved with that edge to HSE06's. By this method, the last hole at a charge of +2 is bound hardly more deeply, if at all, than one that traps itself in the perfect crystal, which gains 0.66 eV with its self-interaction avoided. So it may belong or pass to the host, and that charge may not be stable. Each charge's spin was chosen at a k-point that splits degenerate levels, and in PBEsol unless another came close there, so a higher one may be the true one. Only its likeliest places were calculated, so a lower one may have been missed. Only the nearest neighbours are listed, so longer bonds may be left out. In such a compound of Mo, HSE06's gap may be too wide as well as too narrow, and the levels' depths err with it. The edges' error also passes into the formation energies of charged states, and of those with a shallow or localised carrier.", "The remaining notes are on the crystal's structure and ground state.", "The crystal lies 7 meV per atom above another structure of this formula, one built by analogy with a form of Sm₂Mo₃O₁₂, in space group C2/c."]}, "run_times": {"this_property": ["Our DFT code, r²SCAN single point (68 atoms, 3×3×3 k-mesh): 26 s on 16 vCPUs (AMD EPYC).", "Our DFT code, HSE06 single point with band energies (68 atoms, 4 k-points, bands at 2 k-points): 5.6 min on 32 vCPUs (AMD EPYC).", "Our DFT code, r²SCAN single point with band energies (68 atoms, 3×3×3 k-mesh, bands at 4 k-points): 28 s on 16 vCPUs (AMD EPYC).", "Our DFT code, r²SCAN DFPT Γ-point phonons, permittivity and Born charges with their ground state (68 atoms, 3×3×3 k-mesh, further k-points of its own for the field's response): 20 min on 16 vCPUs (AMD EPYC).", "pydefect, finite-size charge corrections, 17 runs: 2 to 3 s each on 4 vCPUs, summing to 39 s.", "Our DFT code, r²SCAN single point, 6 runs (1 k-point): from 26 s (68 atoms) to 59 s (69 atoms, charged cell) on 4 vCPUs (Intel Xeon), summing to 4.0 min.", "Its runs, timed or not, include those on the perfect crystal, and any on an element, but not those behind its hull of competing phases."]}}